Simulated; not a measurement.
{"formula": "Ni5P", "space_group": "C2/m", "property": "plasma frequency and Fermi velocity", "method": {"name": "r²SCAN", "program": "The DFT code and BoltzTraP2 26.3.1", "known_error": "In our tests on 28 metals, its plasma frequencies missed the measured ones by 13% in the median and were mostly too high, most of all in the magnets Fe and FeSn, at 1.7 and 2.6 times the measured."}, "notes": ["BoltzTraP2 interpolated the bands from 1272 irreducible k-points. The sums over the Fermi surface are at 300 K, without spin–orbit coupling. The plasma frequency is Drude's, unscreened. All electrons are taken to have one mean free path λ, which isn't calculated. Correlations that make electrons heavier are left out.", "These are the figures of the magnetic order that is given, and can change much with that order."], "caution": "The crystal's structure or ground state is in some doubt; see the notes after the results.", "values": {"plasma_frequency_eV": 3.16, "rms_fermi_velocity_1e5_m_per_s": 2.13, "resistivity_times_mean_free_path_1e-16_ohm_m2": 11.7, "lowest_plasma_frequency_eV": 2.9, "highest_plasma_frequency_eV": 3.35, "resistivity_times_mean_free_path_along_best_axis_1e-16_ohm_m2": 10.5, "resistivity_times_mean_free_path_along_worst_axis_1e-16_ohm_m2": 13.7, "spin_polarisation_of_current_percent": 25}, "structure": {"cell": {"a": 4.907, "b": 6.896, "c": 7.522, "beta": 98.43}, "sites": [["Ni", "4g", 0, 0.1836, 0], ["Ni", "4i", 0.2564, 0, 0.5076], ["Ni", "4i", 0.3528, 0, 0.8512], ["Ni", "8j", 0.0349, 0.2395, 0.6738], ["P", "4i", 0.2246, 0, 0.2119]], "relaxed_in": "r²SCAN", "starting_structure": "a calculated one, made by putting other elements into a structure from the Materials Project or the Crystallography Open Database and relaxing it with the learned potential PET-OMat"}, "ground_state": {"method": "r²SCAN", "program": "dft", "energy_above_hull_meV_per_atom": 61, "magnetic_order": "ferromagnetic"}, "notes_on_the_results": {"notes": ["The plasma frequency is 3.35 eV at 16° from [10−1], 3.23 along b and 2.90 at 8° from [101], with a root mean square of 3.16.", "The resistivity times λ is 10.5 × 10⁻¹⁶ Ω m² at 17° from [10−1], 11.2 along b and 13.7 at 7° from [101], with a harmonic mean of 11.7.", "The mean plasma frequency is 2.50 eV for the majority spin and 1.93 eV for the minority spin, which add in squares. In these sums the two spins have 0.35 and 0.54 states per eV and atom, with root-mean-square velocities of 2.70 and 1.66 × 10⁵ m/s. With one relaxation time, the current's spin polarisation is 25%, in favour of the majority spin.", "The remaining notes are on the crystal's structure and ground state.", "DFT often gives a metal weak moments that the real one lacks, so this one's may not be real."]}, "run_times": {"this_property": ["r²SCAN single point with band energies, 9 runs (12 atoms, 720 k-points, spin-polarised): from 35 s (bands at 171 k-points) to 58 s (bands at 320 k-points) on 16 vCPUs (AMD EPYC), summing to 6.8 min.", "BoltzTraP2, band interpolation and Boltzmann transport, 3 runs (12 atoms, 23 bands): from 7 s (171 irreducible k-points) to 16 s (1,272 irreducible k-points) on 4 vCPUs (AMD EPYC), summing to 31 s.", "Together these used 1.8 vCPU-hours."]}}